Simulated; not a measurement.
{"material": "amorphous Y₇₀Zr₁₉Si₁₁ oxide", "family": "amorphous high-κ oxides", "design": {"base": "Y", "second": "Si", "second_percent": 11, "third": "Zr", "third_percent": 19, "fourth": null, "fourth_percent": 0, "nitrogen": 0}, "nominal_atomic_percent": {"O": 62.26, "Si": 4.15, "Y": 26.42, "Zr": 7.17}, "method": "One cell of this glass, which learned potentials quenched from the melt and DFT then relaxed. One cell's values scatter about the glass's. Springs kept the hot anions from pairing. So fast a quench leaves more disorder than a real glass has, and the composition may really crystallise or unmix. VASP then calculated the cells in r²SCAN+rVV10 at one k-point, without spin. A cell counts as relaxed if no force is over 0.15 eV/Å. A learned potential proposes how the ions follow a strain or a field, and directions in which it slides are pinned. That can leave one cell's modulus a fifth too high. The moduli are Voigt's averages, an upper bound. Neighbours are counted within 1.32 times the cation's usual distance to its three nearest anions, and their means are over the cations. The mean bond length averages each kind of bond's median. The formation energy is from the elements' crystals and molecules, whose runs had their own cutoff and k-meshes, with no correction. The electrons' responses are plain r²SCAN's. The spectrum is of independent electrons on a finer mesh, with the empty bands raised by HSE06's shift. Tauc's line is fitted where α is 30,000 to 200,000 per cm, and no gap is given where it ends well below the cells' lowest transitions. The index is at 633 nm, from ε∞ in a finite field, with that spectrum's dispersion.", "check_against_measurements": {"summary": "Against measurements on dense films and bulk glasses of oxides and oxynitrides, this method's mean error, and its root-mean-square error in a change, were: density 1% low and 5% (45 cases); Young's modulus 18% low and 21% (29 cases); index 1% high and 3% (34 cases); dielectric constant κ 3% low and 37% (76 cases); Tauc gap 13% low and 23% (31 cases, and 1 with no value). Over amorphous materials of all sorts, they were 1% high and 2% for 50 bond lengths, and 1% high and 13% for 53 coordination numbers. No formation energy or thermal conductivity was compared.", "properties": {"density": {"bar": "met", "least_change_taken_as_resolved": "12%"}, "Young's modulus": {"bar": "missed, with an error in a change of 21% (23% among films), against a bar of 11% and 64% for predicting no change", "least_change_taken_as_resolved": "26%"}, "refractive index": {"bar": "missed, with an error in a change of 4.1% among films, against a bar of 3.5% and 19% for predicting no change", "least_change_taken_as_resolved": "7%"}, "dielectric constant κ": {"bar": "missed, with an error in a change of 37% (45% among films), against a bar of 15% and 90% for predicting no change", "least_change_taken_as_resolved": "57%"}, "Tauc gap": {"bar": "missed, with an error in a change of 23%, against a bar of 9% and 39% for predicting no change", "least_change_taken_as_resolved": "26%"}, "mean bond length": {"bar": "missed, with an error in a change of 2.7% among films, against a bar of 2% and 22% for predicting no change", "least_change_taken_as_resolved": "4%"}, "mean coordination number": {"bar": "missed, with an error in a change of 13% (15% among films), against a bar of 10% and 69% for predicting no change", "least_change_taken_as_resolved": "17%"}}}, "atoms_in_the_cell": {"O": 61, "Si": 4, "Y": 26, "Zr": 7}, "density_g_per_cm3": 5.164, "youngs_modulus_gpa": 132.62, "mean_coordination": 6.405, "mean_bond_length_angstrom": 2.246, "formation_energy_ev_per_atom": -3.755, "static_dielectric_constant": 19.193, "refractive_index": 2.004, "tauc_gap_ev": 5.295, "bulk_modulus_gpa": 116.136, "shear_modulus_gpa": 50.631, "electronic_dielectric_constant": 3.904, "hse06_gap_between_levels_at_gamma_ev": 5.175, "failures": [], "structure_from_the_learned_potential": {"cubic_cell_side_angstrom": 10.924, "positions_angstrom": {"O": [[10.198, 5.259, 4.692], [6.371, 10.031, 2.153], [5.481, 3.039, 6.398], [8.696, 1.68, 2.775], [2.782, 2.11, 9.424], [9.906, 7.169, 2.074], [6.628, 10.577, 8.756], [0.597, 1.586, 2.491], [0.726, 4.516, 2.252], [0.809, 1.09, 7.837], [8.408, 10.405, 0.148], [4.377, 1.608, 4.283], [6.012, 5.197, 4.316], [1.202, 2.279, 5.24], [3.132, 9.682, 2.917], [0.004, 0.842, 10.373], [10.771, 9.733, 8.564], [6.151, 0.616, 5.952], [8.282, 5.457, 0.044], [1.771, 6.907, 3.016], [4.45, 10.232, 10.669], [3.112, 4.664, 8.323], [3.068, 3.883, 0.623], [5.242, 1.84, 9.555], [2.041, 10.388, 9.722], [9.109, 9.69, 2.946], [1.27, 7.525, 5.576], [6.011, 4.42, 8.744], [7.111, 8.819, 4.662], [0.67, 10.375, 4.794], [6.191, 1.728, 1.984], [8.682, 10.691, 5.287], [8.696, 4.617, 2.614], [4.064, 9.539, 7.978], [7.743, 2.016, 10.311], [9.39, 2.789, 5.564], [0.885, 4.655, 6.765], [8.587, 3.713, 8.085], [4.496, 6.539, 2.608], [3.696, 1.239, 6.894], [0.699, 9.661, 1.318], [9.01, 0.848, 8.06], [9.988, 3.189, 0.668], [5.329, 7.255, 7.63], [0.659, 3.659, 9.322], [9.597, 8.07, 4.912], [7.02, 7.224, 2.476], [2.96, 1.191, 1.528], [8.268, 8.537, 7.652], [3.441, 4.384, 3.463], [2.779, 8.122, 0.304], [4.304, 5.991, 10.539], [10.132, 6.175, 8.031], [0.741, 6.081, 10.727], [6.596, 7.744, 10.461], [5.668, 3.931, 0.768], [4.558, 8.972, 5.302], [3.8, 6.043, 5.341], [1.658, 7.508, 8.383], [9.357, 8.105, 10.119], [7.895, 5.728, 6.318]], "Si": [[0.703, 0.114, 9.096], [4.886, 1.638, 5.833], [8.651, 9.309, 4.483], [4.488, 5.538, 3.924]], "Y": [[10.008, 0.364, 1.55], [10.607, 8.02, 6.962], [6.134, 6.019, 0.879], [8.181, 6.208, 4.066], [6.162, 9.338, 6.779], [8.076, 6.572, 8.99], [8.238, 8.427, 1.166], [10.248, 3.155, 3.505], [10.37, 0.908, 6.065], [7.0, 0.624, 3.67], [0.661, 8.28, 10.336], [1.357, 2.635, 0.522], [5.219, 8.604, 3.309], [5.709, 5.258, 6.708], [2.081, 2.815, 7.347], [6.349, 0.358, 0.213], [4.537, 8.046, 9.679], [9.705, 2.557, 9.486], [2.619, 5.998, 1.275], [4.332, 2.787, 2.187], [6.938, 2.162, 8.138], [0.526, 8.524, 3.457], [3.237, 7.919, 6.552], [1.498, 5.469, 4.567], [2.135, 0.783, 3.917], [7.738, 3.161, 1.216]], "Zr": [[10.095, 5.404, 1.165], [2.77, 10.076, 1.052], [3.877, 0.43, 8.945], [8.563, 10.012, 9.024], [1.213, 5.48, 8.671], [4.377, 3.886, 9.835], [9.602, 4.566, 6.554]]}}, "structure_relaxed_by_dft": {"cubic_cell_side_angstrom": 10.91, "positions_angstrom": {"O": [[10.191, 5.248, 4.694], [6.344, 10.044, 2.189], [5.384, 3.062, 6.469], [8.678, 1.674, 2.784], [2.772, 2.084, 9.407], [9.916, 7.142, 2.092], [6.616, 10.54, 8.772], [0.594, 1.558, 2.506], [0.754, 4.492, 2.237], [0.771, 1.116, 7.825], [8.401, 10.372, 0.153], [4.426, 1.607, 4.277], [6.015, 5.164, 4.299], [1.166, 2.313, 5.209], [3.065, 9.668, 2.937], [0.016, 0.843, 10.371], [10.75, 9.727, 8.538], [6.163, 0.673, 6.025], [8.28, 5.462, 0.057], [1.786, 6.886, 3.019], [4.437, 10.236, 10.662], [3.127, 4.664, 8.285], [3.087, 3.878, 0.591], [5.255, 1.878, 9.49], [2.042, 10.361, 9.687], [9.098, 9.647, 2.931], [1.264, 7.504, 5.569], [6.058, 4.596, 8.78], [7.104, 8.725, 4.665], [0.67, 10.365, 4.838], [6.189, 1.746, 1.967], [8.62, 10.67, 5.263], [8.706, 4.601, 2.617], [4.053, 9.542, 7.956], [7.742, 2.003, 10.294], [9.337, 2.78, 5.573], [0.882, 4.647, 6.758], [8.574, 3.712, 8.088], [4.498, 6.512, 2.586], [3.629, 1.195, 6.841], [0.687, 9.639, 1.302], [8.976, 0.822, 8.047], [9.988, 3.185, 0.664], [5.308, 7.284, 7.588], [0.683, 3.644, 9.311], [9.599, 8.063, 4.912], [7.014, 7.209, 2.455], [2.96, 1.195, 1.536], [8.257, 8.499, 7.625], [3.434, 4.361, 3.478], [2.79, 8.119, 0.315], [4.278, 5.999, 10.515], [10.123, 6.147, 8.03], [0.751, 6.071, 10.712], [6.592, 7.742, 10.421], [5.669, 3.939, 0.75], [4.551, 9.032, 5.282], [3.812, 6.078, 5.314], [1.671, 7.499, 8.373], [9.361, 8.082, 10.08], [7.877, 5.726, 6.33]], "Si": [[0.701, 0.119, 9.079], [4.858, 1.649, 5.856], [8.624, 9.278, 4.466], [4.489, 5.524, 3.91]], "Y": [[9.983, 0.351, 1.563], [10.579, 8.005, 6.955], [6.12, 6.027, 0.853], [8.177, 6.204, 4.054], [6.169, 9.322, 6.772], [8.014, 6.468, 8.939], [8.264, 8.373, 1.14], [10.25, 3.132, 3.519], [10.319, 0.896, 6.06], [6.947, 0.67, 3.69], [0.677, 8.268, 10.318], [1.361, 2.632, 0.52], [5.211, 8.582, 3.305], [5.675, 5.273, 6.699], [2.074, 2.816, 7.337], [6.353, 0.349, 0.218], [4.522, 8.048, 9.649], [9.703, 2.54, 9.471], [2.612, 5.98, 1.268], [4.328, 2.79, 2.168], [6.973, 2.093, 8.09], [0.559, 8.515, 3.47], [3.226, 7.957, 6.527], [1.503, 5.444, 4.573], [2.139, 0.789, 3.947], [7.736, 3.17, 1.206]], "Zr": [[10.1, 5.382, 1.169], [2.75, 10.07, 1.06], [3.881, 0.435, 8.937], [8.556, 9.939, 9.023], [1.215, 5.475, 8.659], [4.407, 3.921, 9.803], [9.588, 4.565, 6.547]]}}, "run_times": ["melt and quench on the learned potential PET-MAD-S 1.6 (with VASP's single points, to correct its pressure), 6 runs (98 atoms): 5,315 to 9,457 s each on 4 vCPUs (AMD EPYC).", "r²SCAN+rVV10 relaxation in VASP, 6 runs (98 atoms): 320 to 702 s each on 16 vCPUs (AMD EPYC, Intel Xeon).", "r²SCAN response to a field in VASP, 4 runs (98 atoms): 1,148 to 1,652 s each on 16 vCPUs (AMD EPYC, Intel Xeon).", "r²SCAN+rVV10 force constants in VASP, 4 runs (98 atoms): 490 to 1,071 s each on 16 vCPUs (AMD EPYC, Intel Xeon).", "r²SCAN+rVV10 elastic constants in VASP, 6 runs (98 atoms): 664 to 1,392 s each on 16 vCPUs (AMD EPYC, Intel Xeon).", "HSE06 levels in VASP, 4 runs (98 atoms): 187 to 355 s each on 16 vCPUs (AMD EPYC).", "r²SCAN optical spectrum in VASP, 4 runs (98 atoms): 501 to 692 s each on 16 vCPUs (AMD EPYC, Intel Xeon)."]}